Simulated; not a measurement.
{"formula": "Ag2Au3Ge", "space_group": "Cmmm", "property": "electric field gradients and quadrupole couplings", "method": {"name": "r²SCAN", "program": "dft", "known_error": "These runs use's own PAW data, which differ from the ground state's."}, "notes": ["The gradients are for atoms at rest. Vzz is the tensor's principal value of largest size. A coupling is the size of eQVzz/h, for the isotope's tabulated quadrupole moment Q (Stone, IAEA, INDC(NDS)-0833, 2021). A site's number counts its element's sites in the structure's order.", "Spin–orbit coupling is left out, which can move the gradients at and beside Au. In our tests it moved some heavy elements' by next to nothing, and Bi's in Bi₂Se₃ by over half."], "caution": "Some of these results are doubtful; see the notes after them.", "structure": {"cell": {"a": 4.798, "b": 14.481, "c": 3.052}, "sites": [["Ag", "4i", 0, 0.3216, 0], ["Au", "2c", 0.5, 0, 0.5], ["Au", "4j", 0, 0.1552, 0.5], ["Ge", "2a", 0, 0, 0]], "relaxed_in": "r²SCAN", "starting_structure": "a calculated one from the Alexandria database"}, "values": {"sites": {"Ag": {"Vzz_1e21_V_per_m2": -0.73, "asymmetry": 0.83}, "Au1": {"Vzz_1e21_V_per_m2": -4.36, "asymmetry": 0.99, "isotope": "197Au", "quadrupole_coupling_size_MHz": 57.6, "highest_NQR_line_MHz": 33.1}, "Au2": {"Vzz_1e21_V_per_m2": -5.2, "asymmetry": 0.05, "Vzz_axis": "along c", "isotope": "197Au", "quadrupole_coupling_size_MHz": 68.8, "highest_NQR_line_MHz": 34.4}, "Ge": {"Vzz_1e21_V_per_m2": -3.35, "asymmetry": 0.5, "isotope": "73Ge", "quadrupole_coupling_size_MHz": 15.9, "highest_NQR_line_MHz": 2.59}}}, "ground_state": {"method": "r²SCAN", "program": "dft", "energy_above_hull_meV_per_atom": 107, "magnetic_order": "none"}, "notes_on_the_results": {"notes": ["At Au1, a coarser mesh of k-points changes the gradient by 11%.", "By Löwdin's projections in the DFT code, Au1's d orbitals hold 9.71 electrons, and dxy + dx²−y² − (dxz + dyz)/2 − dz² is 0.00, with z along the axis of Vzz; Au2's d orbitals hold 9.74 electrons, and dxy + dx²−y² − (dxz + dyz)/2 − dz² is +0.01, with z along the axis of Vzz. These counts move charge from anions to cations, so they compare only between sites with like neighbours, and to about 0.03 electron. A positive imbalance makes Vzz more positive, but uneven p orbitals, which aren't counted, often outweigh it.", "The gradient at Au1 and Au2 is less sure than the known error says. Those of linear gold(I) were 11 to 38% too small, and those of square-planar gold(III) up to 1.9 mm/s off, most of all where the measured one is near zero.", "At Ag and Ge, a coarser mesh of k-points may change the gradient by up to a quarter, or by 0.04 × 10²¹ V/m² where it is small.", "Where the asymmetry is near 1, Vzz's sign and axis say little."]}, "run_times": {"this_property": ["r²SCAN single point with electric field gradients (6 atoms, 3,648 k-points): 55 s on 4 vCPUs (Intel Xeon).", "r²SCAN single point with electric field gradients on a coarser k-mesh as a check (6 atoms, 1,800 k-points): 40 s on 4 vCPUs (Intel Xeon).", "r²SCAN single point (6 atoms, 840 k-points): 29 s on 4 vCPUs (AMD EPYC).", "Together these used 8.3 vCPU-minutes."]}}